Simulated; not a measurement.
{"formula": "NaNH2", "space_group": "Fddd", "property": "orbital make-up of the electronic states", "method": {"name": "r²SCAN, with Löwdin's projections of the states", "program": "our DFT code", "known_error": "In our tests on 61 crystals, our DFT code and VASP agreed within 0.05 eV on a centre and 1 point on a share nine times in ten, but another choice of orbitals often changes a share by 10 to 60% of itself, and typically moves a centre by 0.1 eV, or by 0.3 for an early metal's d and 0.7 for a metal's p."}, "notes": ["Our DFT code projects the states on free atoms' orbitals, made orthogonal by Löwdin's method, and our own script averages over energy, so counts and shares are approximate.", "A shell's centre is the mean energy of the middle 80% of its filled states, over all its element's atoms, and its marks are the means around their 10% and 90% points. Its count includes its share of the bonds, so a formally empty shell has one too.", "What a shell has below the lowest energy that is counted, as in the 2s bands of N, O and F, is left out, so its count can be short.", "Energies are from the valence-band top, and states are counted down to −12 eV. A shell may have gaps between its marks, so its centre is a mean and needn't be a level. Weight in a distant band can pull a mark far out, and the centre too.", "The shares of the highest filled and the lowest empty state are means over any states that are degenerate with them. Those within 0.3 eV can differ, since a flatter band nearby can outweigh that state.", "The remaining notes are on the crystal's structure and ground state.", "The gap in r²SCAN is typically 20 to 30% too narrow, by our tests."], "caution": "Some of these results are doubtful; see the notes after them.", "structure": {"origin_choice": 2, "cell": {"a": 7.843, "b": 9.01, "c": 10.192}, "sites": [["Na", "16g", 0.125, 0.125, 0.272], ["N", "16e", 0.366, 0.125, 0.125], ["H", "32h", 0.051, 0.3399, 0.804]], "relaxed_in": "r²SCAN", "starting_structure": "a measured one, of the deuterated compound, from the Crystallography Open Database"}, "values": {"filled_shells": {"N 2p": {"electrons_per_atom": 4.5, "centre_eV": -2.48, "lower_mark_eV": -6.0, "upper_mark_eV": -0.3}, "H 1s": {"electrons_per_atom": 0.4, "centre_eV": -5.55, "lower_mark_eV": -6.2, "upper_mark_eV": -2.9}}, "shares_within_0.3_eV_of_the_valence_band_top_percent": {"N 2p": 96, "the rest": 4}, "shares_within_0.3_eV_of_the_conduction_band_bottom_percent": {"H 1s": 12, "N 2p": 5, "the rest": 84}, "shares_of_the_highest_filled_state_percent": {"N 2p": 97, "the rest": 2}, "shares_of_the_lowest_empty_state_percent": {"H 1s": 11, "N 2p": 2, "the rest": 87}}, "ground_state": {"method": "r²SCAN", "program": "our DFT code", "energy_above_hull_meV_per_atom": 0, "magnetic_order": "none"}, "notes_on_the_results": {"notes": ["The rest of the states lies in shells that aren't named, such as most elements' outer s, or in no orbital, as between the atoms. At the conduction-band bottom it is so large that the named shells are a poor description. Most metals' empty p shells aren't projected on, so their neighbours' counts and shares take in part of that weight."]}, "run_times": {"this_property": ["Our DFT code, r²SCAN single point with density of states (16 atoms, 5×5×5 k-mesh, 11×11×11 k-mesh for the density of states): 7 s on 16 vCPUs (AMD EPYC)."]}}